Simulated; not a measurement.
{"formula": "La2Pd4Sb3As", "space_group": "P-4m2", "property": "optical response and colour of a metal", "method": {"name": "r²SCAN", "program": "dft", "known_error": "In our tests on 21 metals, its reflectance near 633 nm missed the measured one by 4 percentage points in the median, but by 19 to 28 in copper, TiN and AuAl₂, and in an earlier test by 38 in VN."}, "notes": ["The spectrum is that of independent particles, without local fields or spin–orbit coupling. The free electrons' damping isn't calculated, but taken as 0.1 eV. The transitions between bands are smeared by 0.1 eV, and their lifetimes, which would smooth peaks and dips, are left out.", "A reflectance is a flat surface's at normal incidence, and the colour is that of its mirror reflection in daylight. They and ε are means over polarisations. The film is free-standing and has that mean ε, and the sunlight is AM1.5G. The sphere is far smaller than the wavelength, and a value for a range is a mean over photon energy.", "r²SCAN misplaces the f levels of La, so the transitions from or to them are unreliable.", "The lowest plasmon is taken as the first energy at which ε₁ rises through zero with an ε₂ under 2, or under 5 if that zero is sharp. The strongest peak of energy loss can lie far higher. Over 8 eV ε₁ often grazes zero, so the plasmon can be many eV wide, and another zero could have counted. Its energy hasn't been tested against measurement."], "values": {"unscreened_plasma_energy_of_free_electrons_eV": 3.76, "least_unscreened_plasma_energy_over_polarisations_eV": 2.65, "polarisation_of_plasmon_and_onset": "across c", "lowest_plasmon_eV": 11.89, "interband_onset_eV": null, "reflectance_percent": {"450 nm": 46, "550 nm": 47, "633 nm": 47, "650 nm": 46}, "permittivity_at_633_nm": {"ε1": 2.5, "ε2": 15}, "interband_ε2": {"0.5 eV": 68, "0.75 eV": 44, "1 eV": 31, "1.25 eV": 17, "1.5 eV": 13, "2 eV": 15, "3 eV": 11, "5 eV": 7.6}, "colour_CIELAB": {"L*": 74, "a*": -2, "b*": 2, "C*": 2}, "sunlight_absorbed_by_an_opaque_piece_percent": 45, "daylight_through_a_10_nm_film_percent": 29, "width_of_hyperbolic_range_eV": 0.0, "absorption_of_a_small_sphere_in_water_um2_per_um3": {"400 to 700 nm": 18, "700 to 1350 nm": 8.1}, "mean_interband_ε2_from_800_to_2500_nm": 32}, "structure": {"cell": {"a": 4.645, "c": 10.288}, "sites": [["La", "2g", 0, 0.5, 0.2527], ["Pd", "1a", 0, 0, 0], ["Pd", "1b", 0.5, 0.5, 0], ["Pd", "2g", 0, 0.5, 0.6147], ["Sb", "1c", 0.5, 0.5, 0.5], ["Sb", "2g", 0, 0.5, 0.8687], ["As", "1d", 0, 0, 0.5]], "relaxed_in": "r²SCAN", "starting_structure": "a calculated one from the Alexandria database"}, "ground_state": {"method": "r²SCAN", "program": "dft", "energy_above_hull_meV_per_atom": 15, "magnetic_order": "none"}, "notes_on_the_results": {"notes": ["The free electrons' plasma energy is 3.76 eV (4.2 across c and 2.7 along c). The plasmon is given for light polarised across c, where the crystal conducts best. That polarisation's ε₁ first rises through zero at 1.66 eV, but with an ε₂ of 13 that is too damped to count as a plasmon. The lowest zero that is sharp, or has little loss, is the plasmon at 11.89 eV.", "For light polarised across c, the ε₂ of the transitions between bands is already over 1 at 0.3 eV, the lowest energy that is looked at, so no onset is given. A clear window, in which it stays under 1 just above the plasmon, is looked for only where the plasmon lies under 5 eV.", "At 633 nm, depending on the polarisation, it reflects 48% across c and 45% along c, a contrast of 3 points.", "The absorption of a small sphere of it in water has no strong, clear peak between 0.5 and 5 eV, but rises to 52 μm² per μm³ by 5 eV. The sphere's plasmon needs ε₁ near −3.5 and a small ε₂.", "From 3.49 eV to 4.27 eV, ε₁ is negative for one polarisation and positive for another, and that is the widest of several such stretches. But to count as hyperbolic it has to be larger in size than ε₂ in both, and no such range is 0.05 eV wide. Within that stretch it comes nearest at 3.80 eV, where ε is −0.98 + 9.1i across c and 1.1 + 9.0i along c."]}, "run_times": {"this_property": ["r²SCAN single point with independent-particle optics (10 atoms, 294 k-points, 147-point k-mesh for the optics, 185 bands, k·p interpolation between the k-points): 2.3 min on 4 vCPUs (AMD EPYC)."]}}